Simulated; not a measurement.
{"material": "amorphous Co₆₇Hf₂₀Nb₁₃", "nominal_atomic_percent": {"Co": 67.0, "Hf": 20.0, "Nb": 13.0}, "how_its_cells_were_made": "The learned potential PET-OMat-S 1.0 cooled 4 melts of about 100 atoms (starting temperature 1900 to 2200 K) at 15 to 17 K/ps, with its pressure corrected to DFT's, to 45% of their starting temperature, and then to 300 K in a few ps. VASP, in r²SCAN at one k-point, with collinear spin from a ferromagnetic start, then relaxed each glass's atoms and volume at 0 K. So fast a quench leaves more disorder than a real glass has, and the composition may really crystallise or unmix.", "cell": "Number 1 of 4. One cell's values scatter about the glass's.", "atoms_in_the_cell": {"Co": 67, "Hf": 20, "Nb": 13}, "structure": {"method": "A learned potential's quench, relaxed in r²SCAN by VASP.", "cubic_cell_side_angstrom": 11.086, "positions_angstrom": {"Co": [[9.16, 7.59, 7.07], [10.96, 6.39, 2.74], [10.34, 4.29, 4.59], [6.24, 5.05, 10.86], [2.2, 7.64, 10.36], [4.18, 6.68, 5.6], [4.35, 0.1, 9.54], [0.14, 8.74, 10.31], [6.07, 10.6, 5.49], [10.13, 5.2, 6.71], [6.23, 10.33, 7.81], [4.41, 8.93, 4.87], [5.65, 0.54, 3.06], [3.18, 7.1, 7.86], [4.99, 8.33, 7.18], [9.12, 7.95, 3.18], [8.06, 0.48, 4.22], [4.07, 4.14, 0.78], [3.2, 3.05, 5.49], [9.56, 10.13, 2.76], [9.77, 2.13, 5.02], [6.89, 7.41, 10.57], [9.1, 8.13, 9.96], [9.95, 1.31, 2.65], [7.91, 4.28, 1.13], [6.65, 3.54, 7.48], [3.09, 1.17, 1.76], [2.15, 3.39, 1.92], [10.73, 0.14, 4.65], [4.09, 4.47, 7.39], [4.98, 3.47, 9.44], [3.98, 0.73, 4.88], [1.32, 4.8, 3.75], [0.47, 9.08, 4.02], [2.09, 9.3, 8.59], [7.79, 5.62, 6.61], [0.13, 10.71, 9.12], [8.89, 2.09, 0.67], [2.25, 7.27, 3.8], [6.92, 6.82, 1.8], [4.67, 6.56, 0.34], [0.33, 4.56, 8.62], [1.82, 1.25, 6.45], [5.85, 4.69, 2.25], [2.21, 0.68, 8.62], [7.64, 0.28, 1.71], [8.27, 8.91, 1.01], [7.13, 8.11, 8.36], [9.92, 4.2, 10.53], [10.39, 1.0, 7.09], [0.4, 3.15, 6.51], [8.82, 0.92, 9.32], [0.32, 6.15, 10.66], [2.0, 10.56, 4.92], [4.72, 10.85, 0.73], [8.13, 3.61, 5.58], [6.0, 1.98, 5.17], [3.22, 8.13, 1.23], [1.29, 3.94, 10.89], [0.83, 10.92, 2.49], [9.37, 3.17, 7.79], [5.64, 8.8, 1.04], [0.68, 1.67, 1.05], [2.24, 8.18, 5.99], [3.58, 4.98, 3.61], [2.23, 3.14, 8.09], [6.29, 1.36, 9.02]], "Hf": [[0.46, 7.18, 8.23], [10.8, 7.03, 5.15], [6.82, 9.29, 3.19], [4.55, 8.63, 9.73], [6.75, 7.64, 5.66], [0.03, 2.09, 9.55], [9.0, 9.86, 8.2], [5.75, 5.97, 8.33], [3.31, 9.91, 2.86], [8.24, 5.65, 3.73], [10.57, 3.91, 1.95], [2.05, 5.31, 6.17], [5.86, 2.09, 0.6], [8.78, 5.77, 8.97], [2.92, 5.31, 9.6], [5.6, 4.57, 5.25], [9.24, 6.46, 0.84], [1.34, 2.06, 3.92], [7.58, 2.73, 3.17], [2.05, 10.45, 11.03]], "Nb": [[4.38, 2.74, 3.18], [3.63, 10.31, 7.02], [0.49, 9.82, 6.73], [7.73, 3.13, 9.71], [2.17, 5.87, 1.5], [8.97, 9.59, 5.31], [9.94, 10.81, 0.25], [7.76, 1.27, 6.84], [7.01, 10.45, 10.4], [4.78, 6.97, 3.06], [4.56, 1.91, 7.31], [3.07, 2.2, 10.48], [0.52, 8.44, 1.61]]}}, "density": {"method": "The volume that VASP's r²SCAN gave after the learned potential's quench.", "known_error": "Against 31 measured amorphous metals it was 3% high on average, and its root-mean-square error in a change was 9%.", "g_per_cm3": 10.6}}